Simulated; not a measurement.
{"formula": "SiO2", "space_group": "C222_1", "property": "large polarons", "method": {"name": "r²SCAN, by Fröhlich's model and Feynman's solution of it, from the band masses, the Born charges and the vibrations at Γ", "program": "dft", "known_error": "In our tests on six simple semiconductors and halides, the electrons' coupling lay within 20% of the value that follows from measurements in five (listed by Devreese, arXiv:cond-mat/0004497) and was half of it in CuCl (whose measured phonon we took from memory), and holes, edges of d or f bands and compounds of Pb, Bi or Po weren't tested."}, "notes": ["Masses are in electron masses, at the polar phonons' energy from each band edge, and α is the Fröhlich coupling. The model leaves out short-range forces, which can trap a carrier whatever its α.", "Here k is in the reciprocal vectors of the cell that is given.", "The remaining notes are on the crystal's structure and ground state.", "The gap in r²SCAN is typically 20 to 30% too narrow, by our tests."], "caution": "The crystal's structure or ground state is in some doubt; see the notes after the results.", "values": {"electron_frohlich_coupling": 1.81, "electron_polaron_binding_meV": 191, "electron_polaron_mass_m_e": 0.78, "hole_frohlich_coupling": 4.88, "hole_polaron_binding_meV": 539, "hole_polaron_mass_m_e": null, "mean_longitudinal_polar_phonon_meV": 103}, "structure": {"cell": {"a": 4.933, "b": 8.82, "c": 8.209}, "sites": [["Si", "8c", 0.0906, 0.1639, 0.4372], ["O", "4a", 0.809, 0, 0], ["O", "4b", 0, 0.1542, 0.25], ["O", "8c", 0.161, 0.2181, 0.9515]], "relaxed_in": "r²SCAN", "starting_structure": "a calculated one from the Materials Project"}, "ground_state": {"method": "r²SCAN", "program": "dft", "energy_above_hull_meV_per_atom": 9, "magnetic_order": "none"}, "notes_on_the_results": {"notes": ["ε∞ is 2.15 and ε₀ is 3.85, and 1/ε∞ − 1/ε₀, as a mean over directions, is 0.205. The longitudinal polar modes that screen most lie between 65 and 159 meV.", "Electrons, at Γ: the conductivity mass is 0.56, and α uses ⟨√m⟩² = 0.56. Summed over the polar modes, α is 1.81, and with a mean phonon of 103 meV the length √(ħ/2mω) is 8.2 Å. The polaron is bound by 191 meV, and its mass is 0.78.", "Holes, at the zone-boundary point k = (0, 1, 0): the conductivity mass is 2.7, and α uses ⟨√m⟩² = 4.0. Summed over the polar modes, α is 4.88, and with a mean phonon of 103 meV the length √(ħ/2mω) is 3.0 Å. The polaron is bound by 539 meV, and its mass is 40. With the band's anisotropy, the coupling is taken to add to the polaron's mass as α = 7.00 would in a round band. By direction and band, the masses run from about 1.3 to 78 or more, so one mass stands for them only roughly. The polaron's mass counts as no value, since at so strong a coupling it rises steeply with any error in α, and the carrier may trap itself. Another valley at the zone-boundary point k = (0.5, 0.5, 0), 0.14 eV further from the gap, is left out.", "The remaining notes are on the crystal's structure and ground state.", "The crystal's relaxation began in space group P2_1 with 12 atoms in the primitive cell, and ended within 0.03 Å of the higher symmetry of space group C222_1.", "The crystal lies 9 meV per atom above another structure of this formula, a measured one (COD 9005017) in space group P3_221."]}, "run_times": {"this_property": ["r²SCAN DFPT Γ-point phonons, permittivity and Born charges with their ground state (12 atoms, 48 k-points, further k-points of its own for the field's response): 19 s on 16 vCPUs (AMD EPYC).", "r²SCAN single point with band energies, 2 runs (12 atoms, 48 k-points, bands at 105 k-points): 8 s each on 16 vCPUs (AMD EPYC).", "r²SCAN single point with band energies, 3 runs (12 atoms, 48 k-points): from 10 s (bands at 10 k-points) to 13 s (bands at 21 k-points) on 4 vCPUs (AMD EPYC), summing to 35 s.", "Together these used 12 vCPU-minutes."]}}